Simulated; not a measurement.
{"formula": "BaLaPtTe3", "space_group": "Cmcm", "property": "optical response and colour of a metal", "method": {"name": "r²SCAN+rVV10", "program": "dft", "known_error": "In our tests on 21 metals, its reflectance near 633 nm missed the measured one by 4 percentage points in the median, but by 19 to 28 in copper, TiN and AuAl₂, and in an earlier test by 38 in VN."}, "notes": ["The spectrum is that of independent particles, without local fields or spin–orbit coupling. The free electrons' damping isn't calculated, but taken as 0.1 eV. The transitions between bands are smeared by 0.1 eV, and their lifetimes, which would smooth peaks and dips, are left out.", "A reflectance is a flat surface's at normal incidence, and the colour is that of its mirror reflection in daylight. They and ε are means over polarisations. The film is free-standing and has that mean ε, and the sunlight is AM1.5G. The sphere is far smaller than the wavelength, and a value for a range is a mean over photon energy.", "r²SCAN+rVV10 misplaces the f levels of La, so the transitions from or to them are unreliable.", "The lowest plasmon is taken as the first energy at which ε₁ rises through zero with an ε₂ under 2, or under 5 if that zero is sharp. The strongest peak of energy loss can lie far higher."], "values": {"unscreened_plasma_energy_of_free_electrons_eV": 1.95, "least_unscreened_plasma_energy_over_polarisations_eV": 1.36, "polarisation_of_plasmon_and_onset": "along a", "lowest_plasmon_eV": 1.31, "interband_onset_eV": null, "width_of_clear_window_above_plasmon_eV": 0.0, "reflectance_percent": {"450 nm": 38, "550 nm": 31, "633 nm": 27, "650 nm": 26}, "permittivity_at_633_nm": {"ε1": 9.2, "ε2": 2.7}, "interband_ε2": {"0.5 eV": 9.1, "0.75 eV": 14, "1 eV": 5.8, "1.25 eV": 1.6, "1.5 eV": 2.1, "2 eV": 2.7, "3 eV": 9.6, "5 eV": 7.7}, "colour_CIELAB": {"L*": 63, "a*": -4, "b*": -9, "C*": 10}, "sunlight_absorbed_by_an_opaque_piece_percent": 68, "daylight_through_a_10_nm_film_percent": 55, "width_of_hyperbolic_range_eV": 0.0, "absorption_of_a_small_sphere_in_water_um2_per_um3": {"400 to 700 nm": 8.2, "700 to 1350 nm": 7.1}, "mean_interband_ε2_from_800_to_2500_nm": 6.5}, "structure": {"cell": {"a": 4.4, "b": 15.097, "c": 11.698}, "sites": [["Ba", "4c", 0, 0.2519, 0.25], ["La", "4a", 0, 0, 0], ["Pt", "4c", 0, 0.5271, 0.25], ["Te", "4c", 0, 0.9276, 0.25], ["Te", "8f", 0, 0.3546, 0.5701]], "relaxed_in": "r²SCAN+rVV10", "starting_structure": "a calculated one from the Alexandria database"}, "ground_state": {"method": "r²SCAN+rVV10", "program": "dft", "energy_above_hull_meV_per_atom": 121, "magnetic_order": "none"}, "notes_on_the_results": {"notes": ["The free electrons' plasma energy is 1.95 eV (2.7 along a, 1.4 along b and 1.4 along c). The plasmon is given for light polarised along a, where the crystal conducts best. With the transitions between bands, the lowest plasmon lies at 1.31 eV, where that polarisation's ε₁ rises through zero and ε₂, with the free electrons' part, is 1.4. By axis, the lowest plasmons are: 1.31 eV along a, none under 8 eV (a zero at 0.46 eV is too damped) along b and 1.11 eV (a zero at 0.42 eV is too damped) along c.", "Up to 8 eV, the mean ε₂ of the transitions between bands has local peaks of 14 at 0.7 eV and 13 at 2.7 eV. For light polarised along a, the ε₂ of the transitions between bands is already over 1 at 0.3 eV, the lowest energy that is looked at, so no onset is given. It is over 1 at the plasmon, so no clear window, in which it would stay under 1, opens there.", "At 633 nm, depending on the polarisation, it reflects 24% along a, 28% along b and 28% along c, a contrast of 4 points.", "Between 0.5 and 5 eV, a small sphere of it in water absorbs with its most prominent peak at 1.23 eV, where its cross-section for each volume is 16 μm² per μm³ and ε is −2.4 + 2.6i for the polarisation that absorbs most. By 5 eV that cross-section has risen further, to 44. The sphere's plasmon needs ε₁ near −3.5 and a small ε₂.", "From 0.43 eV to 1.31 eV, ε₁ is negative for one polarisation and positive for another, and that is the widest of several such stretches. But to count as hyperbolic it has to be larger in size than ε₂ in both, and no such range is 0.05 eV wide. Within that stretch it comes nearest at 1.20 eV, where ε is −3.2 + 3.3i along a, 8.3 + 1.5i along b and 2.6 + 1.9i along c."]}, "run_times": {"this_property": ["r²SCAN+rVV10 single point with independent-particle optics (12 atoms, 160 k-points, 40-point k-mesh for the optics, 236 bands, k·p interpolation between the k-points): 72 s on 16 vCPUs (Intel Xeon)."]}}